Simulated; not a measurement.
{"material": "amorphous Sb₄₅Ge₂₅Te₁₆Se₁₄", "family": "selector and phase-change alloys", "design": {"base": "Sb", "second": "Se", "second_percent": 14, "third": "Ge", "third_percent": 25, "fourth": "Te", "fourth_percent": 16}, "nominal_atomic_percent": {"Ge": 25.0, "Sb": 45.0, "Se": 14.0, "Te": 16.0}, "method": "One cell of this glass, which learned potentials quenched from the melt and DFT then relaxed. One cell's values scatter about the glass's. The melts were cooled under a load, which was chosen to bring six trial glasses near their measured densities. So fast a quench leaves more disorder than a real glass has, and the composition may really crystallise or unmix. The cells were relaxed in r²SCAN+rVV10 at one k-point, without spin, first by VASP and then more tightly by our DFT code, which moved this cell's atoms by up to 0.15 Å. The density, the neighbours, the spectrum and HSE06's levels are our DFT code's, of the cells as it left them. The moduli, the formation energy and any dielectric constant are VASP's, of the cells as VASP had left them. A cell counts as relaxed if no force is over 0.15 eV/Å. A learned potential proposes how the ions follow a strain or a field, and directions in which it slides are pinned. That can leave one cell's modulus a fifth too high. The moduli are Voigt's averages, an upper bound. Neighbours are counted within 0.4 Å of the sum of their covalent radii but not across four-membered rings, and their means are over the atoms. The mean bond length averages each kind of bond's median. The formation energy is from the elements' crystals and molecules, whose runs had their own cutoff and k-meshes, with no correction. The electrons' responses are plain r²SCAN's. The spectrum is our DFT code's, of independent electrons on a 2×2×2 mesh, with the empty bands raised by HSE06's shift. Tauc's line is fitted where α is 100,000 to 400,000 per cm. The index is at 1550 nm, from that spectrum alone. The index leaves out the defects' absorption, below the Tauc gap or under 0.25 eV in r²SCAN. A nearly gapless cell's index can be a fifth from the others'. In plain r²SCAN this cell's gap is 0.32 eV at Γ, but 0.15 eV on the spectrum's mesh, so a gap at Γ overstates its band gap.", "check_against_measurements": {"summary": "Against measurements on chalcogenide films and glasses, this method's mean error, and its root-mean-square error in a change, were: density 3% low and 4% (32 cases, and 1 with no value); Young's modulus 14% low and 20% (32 cases); index 7% high and 11% (18 cases); dielectric constant κ 4% high and 24% (8 cases, and 2 with no value); Tauc gap 22% low and 29% (27 cases). Over amorphous materials of all sorts, they were 1% high and 2% for 50 bond lengths, and 1% high and 13% for 53 coordination numbers. Between like materials the Tauc gap did no better than predicting no change. There were too few cases to judge dielectric constant κ. No formation energy or thermal conductivity was compared. The check didn't have our DFT code's relaxation, spectra and levels, so the errors with those are untested.", "properties": {"density": {"bar": "met", "least_change_taken_as_resolved": "10%"}, "Young's modulus": {"bar": "missed, with an error in a change of 20%, against a bar of 13% and 44% for predicting no change", "least_change_taken_as_resolved": "22%"}, "refractive index": {"bar": "missed, with an error in a change of 11%, against a bar of 3.5% and 22% for predicting no change", "least_change_taken_as_resolved": "13%"}, "mean bond length": {"bar": "missed, with an error in a change of 2.7% among films, against a bar of 2% and 22% for predicting no change", "least_change_taken_as_resolved": "4%"}, "mean coordination number": {"bar": "missed, with an error in a change of 13% (15% among films), against a bar of 10% and 69% for predicting no change", "least_change_taken_as_resolved": "17%"}}, "failed": {"Tauc gap, between like materials": "an error in a change of 29%, against a bar of 9% and 24% for predicting no change"}}, "atoms_in_the_cell": {"Ge": 25, "Sb": 46, "Se": 14, "Te": 16}, "density_g_per_cm3": 5.663, "youngs_modulus_gpa": null, "mean_coordination": 3.03, "mean_bond_length_angstrom": 2.715, "formation_energy_ev_per_atom": 0.047, "refractive_index": 4.921, "tauc_gap_ev": 0.476, "bulk_modulus_gpa": null, "shear_modulus_gpa": null, "hse06_gap_between_levels_at_gamma_ev": 0.445, "failures": ["It gave no response to a field. As VASP had left it, its gap in r²SCAN is under 0.25 eV, which is too narrow for a finite field."], "structure_from_the_learned_potential": {"cubic_cell_side_angstrom": 14.452, "positions_angstrom": {"Ge": [[9.327, 1.452, 8.871], [7.138, 9.767, 8.264], [3.255, 13.354, 11.307], [13.151, 1.939, 3.46], [2.292, 5.913, 11.013], [12.194, 6.914, 6.368], [2.844, 0.626, 4.418], [13.19, 5.247, 11.266], [0.612, 4.208, 12.521], [4.81, 3.349, 2.702], [14.431, 12.511, 11.52], [11.056, 6.028, 12.247], [12.616, 13.038, 1.626], [13.328, 9.832, 14.203], [2.478, 2.694, 3.108], [10.083, 14.376, 4.808], [2.921, 6.545, 3.484], [8.373, 8.363, 12.731], [10.899, 2.634, 2.527], [1.903, 4.475, 4.674], [1.904, 12.252, 13.068], [3.802, 2.543, 14.012], [9.566, 12.412, 8.216], [3.064, 13.782, 0.312], [12.59, 5.554, 4.409]], "Sb": [[13.904, 3.543, 5.51], [9.148, 11.982, 5.609], [12.68, 13.872, 4.218], [6.36, 0.982, 6.119], [9.079, 4.688, 11.134], [6.576, 7.249, 4.795], [9.263, 4.096, 6.331], [5.063, 5.889, 2.019], [7.675, 7.277, 7.432], [12.857, 11.802, 7.061], [10.146, 4.916, 3.733], [1.169, 12.72, 7.807], [14.43, 0.291, 9.864], [11.859, 8.664, 1.723], [7.964, 3.802, 13.654], [12.741, 3.725, 9.1], [4.202, 1.76, 7.867], [6.08, 1.461, 10.952], [4.473, 11.834, 1.684], [10.557, 12.956, 13.306], [10.81, 5.642, 8.229], [11.056, 3.145, 14.391], [13.978, 6.815, 2.537], [12.851, 9.589, 8.9], [6.371, 11.627, 6.463], [5.559, 5.99, 8.89], [5.63, 9.912, 4.19], [0.033, 7.808, 7.289], [13.851, 4.328, 0.521], [2.312, 11.14, 5.51], [2.507, 1.407, 10.636], [12.262, 11.024, 11.988], [10.808, 2.375, 10.92], [0.268, 9.183, 4.783], [7.123, 12.454, 0.81], [3.756, 4.509, 6.88], [0.511, 1.815, 1.455], [4.584, 9.304, 0.358], [0.814, 7.991, 13.733], [10.807, 6.032, 0.422], [10.478, 8.842, 5.765], [9.136, 7.743, 3.452], [5.501, 9.872, 10.424], [2.816, 9.759, 12.585], [12.214, 10.418, 4.105], [10.847, 1.723, 6.688]], "Se": [[8.081, 13.906, 9.348], [14.434, 11.505, 1.106], [0.076, 7.263, 10.965], [5.002, 14.087, 4.34], [5.741, 1.988, 1.048], [10.54, 8.298, 11.721], [12.491, 0.173, 14.296], [9.277, 10.309, 9.267], [6.572, 7.504, 11.414], [10.646, 11.768, 1.163], [1.986, 0.949, 6.629], [11.689, 13.256, 8.927], [0.421, 1.767, 12.328], [8.314, 6.934, 0.201]], "Te": [[7.923, 10.991, 12.873], [8.036, 10.595, 2.798], [3.68, 8.125, 9.121], [0.918, 10.611, 9.798], [1.589, 4.543, 8.767], [2.969, 5.104, 0.264], [3.471, 7.772, 5.71], [7.202, 3.072, 8.704], [8.931, 0.944, 2.725], [2.275, 8.724, 1.926], [5.195, 13.802, 13.007], [1.482, 13.035, 3.56], [8.322, 1.162, 12.716], [4.24, 12.523, 9.052], [6.288, 3.532, 4.857], [5.254, 3.879, 12.148]]}}, "structure_relaxed_by_dft": {"cubic_cell_side_angstrom": 14.577, "positions_angstrom": {"Ge": [[9.376, 1.465, 9.001], [7.147, 9.839, 8.283], [3.271, 13.413, 11.303], [13.255, 1.907, 3.6], [2.412, 6.382, 10.853], [12.295, 7.002, 6.38], [2.912, 0.764, 4.528], [13.428, 5.264, 11.471], [0.74, 4.226, 12.785], [4.875, 3.429, 2.773], [14.513, 12.642, 11.724], [11.216, 6.046, 12.417], [12.775, 13.123, 1.776], [13.454, 9.963, 14.414], [2.515, 2.855, 3.281], [10.147, 14.489, 4.929], [2.943, 6.622, 3.448], [8.529, 8.482, 12.764], [11.044, 2.551, 2.543], [1.847, 4.641, 4.84], [1.966, 12.34, 13.144], [3.771, 2.589, 14.188], [9.547, 12.492, 8.291], [3.13, 13.839, 0.3], [12.77, 5.57, 4.467]], "Sb": [[14.031, 3.541, 5.595], [9.234, 12.02, 5.673], [12.787, 13.965, 4.386], [6.384, 0.982, 6.267], [9.234, 4.751, 11.187], [6.634, 7.166, 4.859], [9.41, 4.157, 6.583], [5.174, 5.965, 2.062], [7.722, 7.337, 7.484], [12.706, 11.661, 7.013], [10.328, 4.782, 3.968], [0.735, 12.766, 7.574], [14.3, 0.472, 10.388], [11.841, 8.671, 1.575], [7.816, 3.92, 13.604], [12.913, 3.801, 9.275], [4.255, 2.005, 7.944], [6.181, 1.37, 11.055], [4.526, 11.843, 1.554], [10.789, 13.165, 13.513], [11.057, 5.78, 8.39], [11.252, 3.127, 14.544], [13.992, 6.773, 2.402], [12.965, 9.574, 8.978], [6.469, 11.653, 6.397], [5.647, 6.087, 9.004], [5.721, 9.853, 4.217], [0.03, 7.955, 7.21], [13.91, 4.254, 0.573], [2.106, 11.337, 5.443], [2.46, 1.343, 10.674], [12.378, 11.131, 12.209], [10.893, 2.392, 11.033], [0.191, 9.267, 4.651], [7.248, 12.466, 0.901], [3.878, 4.803, 6.889], [0.559, 1.871, 1.667], [4.599, 9.344, 0.168], [0.815, 8.131, 13.936], [10.703, 5.995, 0.462], [10.485, 8.811, 5.646], [9.195, 7.404, 3.455], [5.515, 9.996, 10.454], [2.753, 9.818, 12.624], [12.221, 10.355, 3.935], [10.908, 1.714, 6.841]], "Se": [[8.157, 14.025, 9.485], [0.008, 11.596, 1.22], [0.023, 7.399, 11.071], [5.04, 14.293, 4.434], [5.7, 2.014, 1.079], [10.778, 8.338, 11.876], [12.752, 0.136, 14.57], [9.27, 10.372, 9.342], [6.862, 7.577, 11.316], [10.759, 11.952, 1.246], [2.122, 1.097, 6.748], [11.726, 13.32, 8.807], [0.575, 1.648, 12.642], [8.276, 6.924, 0.051]], "Te": [[8.029, 11.167, 13.024], [8.078, 10.45, 2.706], [3.717, 8.24, 9.089], [0.829, 10.891, 9.755], [1.663, 4.89, 8.706], [3.179, 5.261, 0.179], [3.447, 7.883, 5.703], [7.283, 3.114, 8.845], [9.074, 0.885, 2.758], [2.402, 8.848, 1.919], [5.17, 13.927, 13.047], [1.516, 13.372, 3.528], [8.399, 1.2, 12.87], [4.305, 12.516, 9.098], [6.47, 3.483, 4.895], [5.233, 3.806, 12.185]]}}, "structure_as_vasp_had_left_it": {"cubic_cell_side_angstrom": 14.583, "positions_angstrom": {"Ge": [[9.365, 1.455, 8.999], [7.133, 9.838, 8.281], [3.28, 13.428, 11.338], [13.264, 1.911, 3.583], [2.415, 6.382, 10.851], [12.282, 7.008, 6.396], [2.914, 0.761, 4.52], [13.458, 5.252, 11.466], [0.755, 4.192, 12.785], [4.89, 3.423, 2.766], [14.53, 12.64, 11.719], [11.241, 6.038, 12.395], [12.774, 13.134, 1.767], [13.455, 9.958, 14.431], [2.523, 2.84, 3.25], [10.15, 14.496, 4.93], [2.958, 6.613, 3.441], [8.541, 8.469, 12.757], [11.049, 2.552, 2.529], [1.853, 4.625, 4.807], [1.963, 12.339, 13.164], [3.781, 2.569, 14.188], [9.525, 12.496, 8.314], [3.128, 13.839, 0.321], [12.763, 5.582, 4.478]], "Sb": [[14.038, 3.542, 5.586], [9.241, 12.023, 5.688], [12.795, 13.973, 4.382], [6.39, 0.996, 6.276], [9.238, 4.739, 11.191], [6.618, 7.174, 4.856], [9.41, 4.16, 6.582], [5.196, 5.963, 2.047], [7.726, 7.332, 7.483], [12.717, 11.751, 7.06], [10.321, 4.783, 3.954], [0.761, 12.84, 7.69], [14.373, 0.418, 10.269], [11.833, 8.689, 1.61], [7.849, 3.911, 13.632], [12.934, 3.774, 9.271], [4.244, 2.021, 7.945], [6.185, 1.377, 11.068], [4.536, 11.84, 1.566], [10.789, 13.159, 13.495], [11.066, 5.763, 8.412], [11.271, 3.129, 14.527], [13.998, 6.823, 2.446], [12.956, 9.6, 8.972], [6.459, 11.674, 6.403], [5.635, 6.092, 9.007], [5.709, 9.876, 4.211], [0.022, 7.964, 7.214], [13.933, 4.257, 0.573], [2.073, 11.378, 5.511], [2.477, 1.362, 10.713], [12.392, 11.116, 12.204], [10.9, 2.369, 11.037], [0.177, 9.288, 4.653], [7.258, 12.47, 0.89], [3.872, 4.816, 6.865], [0.56, 1.847, 1.633], [4.617, 9.337, 0.168], [0.816, 8.12, 13.957], [10.753, 6.005, 0.444], [10.462, 8.818, 5.664], [9.185, 7.417, 3.445], [5.51, 10.001, 10.467], [2.755, 9.813, 12.633], [12.202, 10.388, 3.971], [10.913, 1.712, 6.845]], "Se": [[8.088, 14.042, 9.445], [0.005, 11.602, 1.224], [0.027, 7.397, 11.069], [5.05, 14.306, 4.436], [5.72, 2.0, 1.079], [10.784, 8.331, 11.847], [12.751, 0.135, 14.557], [9.254, 10.369, 9.353], [6.851, 7.573, 11.322], [10.76, 11.956, 1.233], [2.105, 1.11, 6.733], [11.683, 13.338, 8.898], [0.524, 1.635, 12.611], [8.31, 6.917, 0.049]], "Te": [[8.039, 11.161, 13.016], [8.085, 10.454, 2.711], [3.709, 8.253, 9.081], [0.842, 10.857, 9.777], [1.657, 4.896, 8.693], [3.178, 5.249, 0.178], [3.437, 7.893, 5.693], [7.279, 3.125, 8.847], [9.07, 0.885, 2.759], [2.41, 8.844, 1.917], [5.186, 13.945, 13.081], [1.532, 13.35, 3.535], [8.416, 1.187, 12.874], [4.304, 12.536, 9.122], [6.478, 3.503, 4.898], [5.252, 3.82, 12.207]]}}, "notes_on_the_results": {"why_null": "Values of youngs_modulus_gpa, bulk_modulus_gpa and shear_modulus_gpa that aren't known to be sound are left out."}, "run_times": ["melt and quench on a learned NEP in LAMMPS, and an anneal on PET-MAD-S 1.6, 6 runs (99 to 101 atoms): 1,115 to 1,563 s each on 4 vCPUs (AMD EPYC).", "r²SCAN+rVV10 relaxation in our DFT code, 6 runs (99 to 101 atoms): 98 to 172 s each on 8 vCPUs (AMD EPYC).", "r²SCAN optical spectrum and HSE06 levels in our DFT code, 6 runs (99 to 101 atoms): 118 to 151 s each on 16 vCPUs (AMD EPYC)."]}